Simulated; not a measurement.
{"formula": "K3Au3Sb2", "space_group": "R-3m", "property": "point defect", "of": {"defect": "K on Au's site"}, "method": {"name": "HSE06 supercell at one k-point, with the atoms held where r²SCAN+rVV10 left them after a search in PBEsol, and corrected for its size", "program": "VASP 6.6.1, with our DFT code for the band gap and the permittivities, and pydefect 0.10.1 for the correction"}, "notes": ["Charges from +2 to −2 were calculated, in a supercell of 48 atoms whose images lie 11.8 Å apart. There, at one mean-value k-point, away from Γ, VASP relaxed 14 defect structures with PBEsol, and then, with r²SCAN+rVV10, the best at each charge that the defect held. A relaxation stops, often at its first step in the second functional, once it is predicted to gain under 4 meV more in the first or 8 meV in the second, and that gain is counted. One that runs out of steps may have up to 50 meV left. The size correction (after Kumagai and Oba) uses a static permittivity of 14.5 to 17.2 by axis.", "An electron that might trap itself beside it wasn't sought. Only the nearest neighbours are listed, so longer bonds may be left out.", "The remaining notes are on the crystal's structure and ground state.", "Without spin–orbit coupling, a narrow gap in r²SCAN+rVV10 of a compound of Sb, Te, Hg or Tl can be too wide as well as too narrow.", "With spin–orbit coupling a gap in r²SCAN+rVV10 is usually too narrow, so it needn't be nearer the real one than the gap without."], "caution": "Some of these results are doubtful; see the notes after them.", "structure": {"cell": {"a": 6.154, "c": 21.542}, "sites": [["K", "3a", 0, 0, 0], ["K", "6c", 0, 0, 0.4204], ["Au", "9d", 0.5, 0, 0.5], ["Sb", "6c", 0, 0, 0.2599]], "relaxed_in": "r²SCAN+rVV10", "starting_structure": "a measured one from the Crystallography Open Database"}, "values": {"host_band_gap_eV": 1.39, "stable_charges": null, "transition_levels": [{"charges": "+1/0", "above_valence_band_eV": null, "below_conduction_band_eV": null}]}, "ground_state": {"method": "r²SCAN+rVV10", "program": "our DFT code", "energy_above_hull_meV_per_atom": 0, "magnetic_order": "none"}, "notes_on_the_results": {"notes": ["VASP then ran HSE06 on two of the defect's structures and on the perfect cell, with the atoms held. Those are the states that were stable in r²SCAN or might become so, and the hybrid hasn't tested any other charge. The valence-band top is the perfect cell's highest level, moved by r²SCAN's step from its k-point to the true top, and the gap of 1.4 eV is HSE06's by our DFT code. These values leave out spin–orbit coupling, which narrows the ground state's gap by 0.31 eV.", "A carrier is widely spread in the hybrid. In so small a cell its exchange with itself and the size correction then make its level too deep, so that isn't settled.", "As the Fermi level rises through the gap, the defect's charge seems to go from +1 to 0. (+1/0) isn't settled, and came out 0.28 eV above the valence-band top and 1.11 eV below the conduction-band bottom. No negative state was found to be stable in the gap.", "Counting from the valence-band top, the study from r²SCAN+rVV10's energies, in the same gap, has (+1/0) at 0.16 eV.", "At a charge of 0, it has 2 Sb at 3.16 Å, 4 Au at 3.18 to 3.24 Å and 4 K at 3.57 to 3.61 Å, where Au had 2 Sb at 2.68 Å, 4 Au at 3.08 Å and 4 K at 3.52 Å. At a charge of +1, with one unpaired electron and 50% of the atoms' spin on two Sb, it has 2 Sb at 3.17 Å, 4 Au at 3.24 to 3.28 Å and 4 K at 3.62 Å, where Au had 2 Sb at 2.68 Å, 4 Au at 3.08 Å and 4 K at 3.52 Å.", "At a charge of +1 a carrier has a wide orbital, which in so small a cell gains up to 0.09 eV too much by exchange with itself, so it may be bound that much less."], "on_the_method": {"known_error": "This sort of defect wasn't checked systematically, but donors' levels deeper than 0.1 eV were 0.3 eV from measured ones on average, and anion vacancies' 0.5 eV."}}, "run_times": {"this_property": ["Our DFT code, r²SCAN single point, 2 runs (8 atoms): 7 s (50 k-points) and 10 s (196 k-points) on 4 vCPUs (AMD EPYC).", "Our DFT code, r²SCAN single point with band energies, 2 runs (8 atoms, 50 k-points): 9 s (bands at 26 k-points) and 13 s (bands at 48 k-points) on 4 vCPUs (AMD EPYC).", "Our DFT code, HSE06 single point with band energies (8 atoms, 108 k-points, bands at 2 k-points): 86 s on 16 vCPUs (Intel Xeon).", "Our DFT code, r²SCAN single point with band energies (8 atoms, 108 k-points, bands at 4 k-points): 8 s on 4 vCPUs (Intel Xeon).", "Our DFT code, r²SCAN DFPT Γ-point phonons, permittivity and Born charges with their ground state (8 atoms, 108 k-points, 7×7×7 k-mesh for the density and further k-points of its own for the field's response): 2.6 min on 16 vCPUs (Intel Xeon).", "pydefect, finite-size charge corrections, 13 runs: 2 to 3 s each on 4 vCPUs, summing to 33 s.", "Its runs, timed or not, include those on the perfect crystal, and the semilocal search for the defect's structures."]}}